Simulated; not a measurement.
{"formula": "CuGaSe2", "space_group": "I-42d", "property": "self-trapping of a carrier as a small polaron", "of": {"carrier": "electron"}, "method": {"name": "r²SCAN supercell at one k-point, searched from several distortions in PBEsol, with the carrier's self-interaction avoided by taking its energy from an orbital of the distorted, neutral cell and its forces from a run with a twentieth of it", "program": "VASP 6.6.1, with our DFT code for the permittivities", "known_error": "In 34 cases in oxides and halides, of which only three were free holes, it agreed with measurement on whether a carrier traps itself."}, "notes": ["A starting distortion around a single atom was calculated for Ga and Cu, and for no other element.", "The remaining notes are on the crystal's structure and ground state.", "r²SCAN puts Cu's and Ag's filled d levels too high, so such a compound's gap is typically 0.6 to 1.1 eV too narrow, and can close."], "values": {"trapping_energy_eV": 0.0}, "structure": {"cell": {"a": 5.608, "c": 11.099}, "sites": [["Cu", "4a", 0, 0, 0], ["Ga", "4b", 0, 0, 0.5], ["Se", "8d", 0.2464, 0.25, 0.125]], "relaxed_in": "r²SCAN", "starting_structure": "a measured one from the Crystallography Open Database"}, "ground_state": {"method": "r²SCAN", "program": "our DFT code", "energy_above_hull_meV_per_atom": 0, "magnetic_order": "none"}, "notes_on_the_results": {"notes": ["The supercell has 48 atoms, and its images lie 10.5 Å apart. In that cell, at one mean-value k-point, away from Γ, VASP relaxed three starting distortions with PBEsol, in which none bound the electron, and then the likeliest of them with r²SCAN. In r²SCAN, at that k-point, the undistorted cell's lowest empty orbital is 54% on Se, 31% on Ga and 14% on Cu, counting only what lies within spheres about the atoms, which would miss much of it if it is s-like.", "No self-trapped electron was found. From the likeliest starting structure it spread too far to count as localised in both functionals, even when the forces that it exerts on the atoms were artificially increased. So the trapping energy is given as 0. A large polaron, wider than the cell, isn't ruled out."]}, "run_times": {"this_property": ["Our DFT code, r²SCAN single point (8 atoms, 75 k-points): 12 s on 4 vCPUs (Intel Xeon).", "Our DFT code, r²SCAN DFPT Γ-point phonons, permittivity and Born charges with their ground state (8 atoms, 245 k-points, 245-point k-mesh for the density and further k-points of its own for the field's response): 2.4 min on 16 vCPUs (Intel Xeon).", "pydefect, finite-size charge corrections: 2 s on 4 vCPUs (AMD EPYC)."]}}